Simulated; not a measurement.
{"formula": "Tl2PuO2Cl4", "space_group": "C2/m", "property": "relaxed structure and formation energy", "method": {"name": "r²SCAN+U (U = 1 eV on Pu)", "program": "dft", "known_error": "On 18 oxides and halides of Np and Pu in our tests, each left out of the fit of its elements' energies, it missed measured formation enthalpies by 0.04 eV per atom on average, but, partly against estimated enthalpies, it put some halides 0.05 to 0.27 too low."}, "notes": ["A learned potential took the relaxation's first steps, and DFT finished it. No distortion of lower symmetry was looked for, except any that an order of spins or orbitals brings, so the crystal may be unstable against one.", "The values with spin–orbit coupling rest on a further run, with no atom moved and the spins started along c. All the others leave it out.", "The hull is built from a list of measured and predicted phases of these elements, in the same method. Most of those were relaxed by a learned potential and then loosely by DFT, which in a few left the potential's cell as it was.", "The energies of the metals with a U, and of O₂, F₂ and Cl₂, each have a shift that is fitted to measured formation enthalpies.", "The density takes Pu's mass number as 244.", "The formation energy is relative to hcp Tl, Pu's fitted energy, O₂'s fitted energy and Cl₂'s fitted energy.", "Our list of phases has no other structure of this formula, so none was compared.", "The moments on plutonium are the spins alone, without the orbital moment, which opposes the spin and is usually as large or larger. The real moments on plutonium, and their order, may be quite different, or they may vanish.", "Plutonium has no stable isotope, so this crystal is radioactive.", "The formation energy isn't corrected for spin–orbit coupling.", "In our tests on NpO₂ and PuO₂, the gap in r²SCAN+U was 0.9 to 1.4 eV too narrow (against the measured gaps in McCleskey et al., J. Appl. Phys. 113, 013515, 2013).", "r²SCAN+U can choose the wrong magnetic order, or give one to a crystal that really has none."], "caution": "Some of these results are doubtful; see the notes after them.", "values": {"formation_energy_eV_per_atom": -1.76, "energy_above_hull_meV_per_atom": 106, "band_gap_eV": 1.48, "gap_is_direct": false, "least_direct_gap_eV": 1.55, "density_g_per_cm3": 5.85, "volume_Å3_per_atom": 26.05, "magnetic_order": "ferromagnetic", "kind_of_order_is_decided_in_this_method": false, "net_moment_μB_per_formula_unit": 2.0, "band_gap_with_spin_orbit_eV": 1.51, "dimensions_of_bonding": 3, "is_polar": false, "nearest_neighbours_Å": {"Pu–O": 1.73, "Pu–Cl": 2.69, "Tl–Cl": 3.27}, "neighbours": {"Tl": "8 Cl at 3.27 to 3.58 Å [TlCl₈ cube]", "Pu": "2 O at 1.73 Å (180° apart) and 4 Cl at 2.69 Å [PuO₂Cl₄ octahedron, uneven bonds]", "O": "1 Pu at 1.73 Å", "Cl": "1 Pu at 2.69 Å and 4 Tl at 3.27 to 3.58 Å"}, "shortest_distances_of_other_pairs_Å": {"Tl–O": 3.79}, "lowest_mixture_of_other_formulas": [{"formula": "TlCl2", "space_group": "I4_1/a", "share_of_atoms": 0.667, "formation_energy_eV_per_atom": -0.991, "structure_is_from": "the Materials Project"}, {"formula": "PuO2", "space_group": "Fm-3m", "share_of_atoms": 0.333, "formation_energy_eV_per_atom": -3.613, "structure_is_from": "the Materials Project"}], "energy_above_that_mixture_meV_per_atom": 106}, "structure": {"cell": {"a": 11.384, "b": 7.572, "c": 5.443, "beta": 88.26}, "sites": [["Tl", "4i", 0.348, 0, 0.27], ["Pu", "2a", 0, 0, 0], ["O", "4i", 0.111, 0, 0.7755], ["Cl", "8j", 0.1179, 0.2564, 0.2294]], "relaxed_in": "r²SCAN+U (U = 1 eV on Pu)", "before_relaxation": {"source": "a calculated one, made by putting other elements into a structure from the Materials Project or the Crystallography Open Database and relaxing it with the learned potential PET-OMat", "space_group": "C2/m", "cell": {"a": 11.888, "b": 7.5, "c": 5.636, "beta": 92.02}, "sites": [["Tl", "4i", 0.3421, 0, 0.2605], ["Pu", "2a", 0, 0, 0], ["O", "4i", 0.0985, 0, 0.7719], ["Cl", "8j", 0.1224, 0.2553, 0.2199]]}}, "notes_on_the_results": {"notes": ["The lowest orders that were compared lie within 1 meV per magnetic atom of each other, so in this method the crystal would order only below about 10 K, if at all, unless other pairs of spins couple more strongly.", "Through its 8 Cl, Tl shares faces with 2 Tl, edges with 6 Tl and 3 Pu, and corners with 4 Tl and 2 Pu. Through its 2 O and 4 Cl, Pu shares edges with 6 Tl, and corners with 4 Tl.", "The magnetic order is undecided, since the lowest states are too close to rank with confidence.", "Occupations of the f shells' natural orbitals, out of 1 for each spin, with U = 1 eV on Pu: Pu, majority 0.99 × 2, 0.69, 0.38 × 2, 0.09, 0.08 and minority 0.64, 0.28 × 2, 0.08 × 2, 0.04, 0.00. These 5f orbitals are found without spin–orbit coupling, which would mix them, so the real states are combinations of them.", "The electrons with a U may settle in several states, and this is the lowest that a search found in this cell.", "The band gap runs from the top of the valence bands at the zone-boundary point k = (1, 0, 0.5) in the minority spin to the bottom of the conduction bands at a point near k = (0, 0.52, 0) in the other. The least direct gap within one spin lies at a point near k = (0.06, 0.71, 0.43). Here k is in the reciprocal axes of the conventional cell."]}, "run_times": {"relaxation_and_ground_state": ["The learned potential PET-OMat, first guess at the structure, which DFT may not use (9 atoms): 12 s on 4 vCPUs (AMD EPYC).", "r²SCAN+U single point, 16 runs: from 11 s (9 atoms, 30 k-points, light settings) to 61 s (9 atoms, 96 k-points, spin-polarised, light settings) on 4 vCPUs (Intel Xeon), summing to 9.2 min.", "r²SCAN+U single point, 10 runs (spin-polarised): from 11 s (18 atoms, 24 k-points, light settings) to 40 s (9 atoms, 36 k-points) on 16 vCPUs, summing to 3.5 min.", "r²SCAN+U search for the lowest filling of the orbitals, 2 runs (9 atoms, 12 k-points, spin-polarised, light settings): 17 to 25 s each on 4 vCPUs (Intel Xeon).", "r²SCAN+U relaxation, 5 runs (spin-polarised): from 17 s (18 atoms, 24 k-points, 2 steps) to 1.8 min (18 atoms, 18 k-points, 11 steps) on 16 vCPUs, summing to 5.3 min.", "r²SCAN+U single point with band energies, 2 runs (9 atoms, 192 k-points, spin-polarised): 23 s (bands at 99 k-points) and 23 s (bands at 47 k-points) on 16 vCPUs (AMD EPYC).", "r²SCAN+U single point with band energies (9 atoms, 30 k-points, bands at 18 k-points, spin-polarised): 58 s on 4 vCPUs (Intel Xeon).", "r²SCAN+U+SOC single point with band energies (9 atoms, 30 k-points, bands at 18 k-points): 22 s on 16 vCPUs (AMD EPYC).", "Together these used 3.4 vCPU-hours."]}}